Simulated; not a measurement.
{"formula": "Nb2AuSn", "space_group": "I4/mmm", "property": "Bader charges", "method": {"name": "r²SCAN, with Bader's analysis of the density", "program": "our DFT code", "known_error": "In our tests on over 100 crystals, our DFT code's and VASP's mean charges of an element differed by 0.01 e in the median, and by about 0.3 e at most, in perchlorates, where our DFT code's match a calculation with all the electrons."}, "notes": ["A Bader charge is not an oxidation state: in a salt it's usually smaller, and in an alloy it also counts how the atoms share the space.", "Our own script averages the atoms' charges, and gives any maximum of the density on a bond between two like atoms of a non-metal or metalloid to those atoms.", "Electrons between the atoms, as in an electride, count as an atom's unless the density has a maximum there.", "The values leave out spin–orbit coupling."], "structure": {"cell": {"a": 4.06, "c": 8.867}, "sites": [["Nb", "4d", 0, 0.5, 0.25], ["Au", "2a", 0, 0, 0], ["Sn", "2b", 0, 0, 0.5]], "relaxed_in": "r²SCAN", "starting_structure": "a calculated one from the Alexandria database"}, "values": {"mean_charges_e": {"Nb": 0.74, "Au": -1.37, "Sn": -0.12}, "mean_basin_volumes_Å3": {"Nb": 15.8, "Au": 22.1, "Sn": 19.4}}, "ground_state": {"method": "r²SCAN", "program": "our DFT code", "energy_above_hull_meV_per_atom": 0, "magnetic_order": "none"}, "run_times": {"this_property": ["Our DFT code, r²SCAN single point with Bader charges (4 atoms, 3,200 k-points): 20 s on 4 vCPUs (AMD EPYC)."]}}